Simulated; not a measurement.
{"formula": "Sc2Ir2Ga", "space_group": "Immm", "property": "optical response and colour of a metal", "method": {"name": "r²SCAN", "program": "dft", "known_error": "In our tests on 21 metals, its reflectance near 633 nm missed the measured one by 4 percentage points in the median, but by 19 to 28 in copper, TiN and AuAl₂, and in an earlier test by 38 in VN."}, "notes": ["The spectrum is that of independent particles, without local fields or spin–orbit coupling. The free electrons' damping isn't calculated, but taken as 0.1 eV. The transitions between bands are smeared by 0.1 eV, and their lifetimes, which would smooth peaks and dips, are left out.", "A reflectance is a flat surface's at normal incidence, and the colour is that of its mirror reflection in daylight. They and ε are means over polarisations. The film is free-standing and has that mean ε, and the sunlight is AM1.5G. The sphere is far smaller than the wavelength, and a value for a range is a mean over photon energy. The dip is the lowest clear local minimum from 390 to 750 nm, and its place is only rough.", "The lowest plasmon is taken as the first energy at which ε₁ rises through zero with an ε₂ under 2, or under 5 if that zero is sharp. The strongest peak of energy loss can lie far higher. Over 8 eV ε₁ often grazes zero, so the plasmon can be many eV wide, and another zero could have counted. Its energy hasn't been tested against measurement."], "structure": {"cell": {"a": 4.065, "b": 5.63, "c": 7.728}, "sites": [["Sc", "4i", 0, 0, 0.3002], ["Ir", "4g", 0, 0.2651, 0], ["Ga", "2b", 0, 0.5, 0.5]], "relaxed_in": "r²SCAN", "starting_structure": "a calculated one from the Alexandria database"}, "values": {"unscreened_plasma_energy_of_free_electrons_eV": 3.87, "least_unscreened_plasma_energy_over_polarisations_eV": 2.94, "polarisation_of_plasmon_and_onset": "along a", "lowest_plasmon_eV": 12.28, "interband_onset_eV": null, "reflectance_percent": {"450 nm": 44, "550 nm": 40, "633 nm": 47, "650 nm": 48}, "permittivity_at_633_nm": {"ε1": 3.3, "ε2": 12}, "dip_in_reflectance": {"wavelength_nm": 560, "reflectance_percent": 40}, "interband_ε2": {"0.5 eV": 68, "0.75 eV": 38, "1 eV": 20, "1.25 eV": 18, "1.5 eV": 15, "2 eV": 12, "3 eV": 17, "5 eV": 9.5}, "colour_CIELAB": {"L*": 71, "a*": 5, "b*": -2, "C*": 5}, "sunlight_absorbed_by_an_opaque_piece_percent": 48, "daylight_through_a_10_nm_film_percent": 35, "width_of_hyperbolic_range_eV": 0.0, "absorption_of_a_small_sphere_in_water_um2_per_um3": {"400 to 700 nm": 13, "700 to 1350 nm": 6.0}, "mean_interband_ε2_from_800_to_2500_nm": 29}, "ground_state": {"method": "r²SCAN", "program": "dft", "energy_above_hull_meV_per_atom": 52, "magnetic_order": "none"}, "notes_on_the_results": {"notes": ["The free electrons' plasma energy is 3.87 eV (5.2 along a, 3.1 along b and 2.9 along c). The plasmon is given for light polarised along a, where the crystal conducts best. That polarisation's ε₁ first rises through zero at 2.26 eV, but with an ε₂ of 9.4 that is too damped to count as a plasmon. The lowest zero that is sharp, or has little loss, is the plasmon at 12.28 eV.", "Up to 8 eV, the mean ε₂ of the transitions between bands has a local peak of 19 at 3.2 eV. For light polarised along a, the ε₂ of the transitions between bands is already over 1 at 0.3 eV, the lowest energy that is looked at, so no onset is given. A clear window, in which it stays under 1 just above the plasmon, is looked for only where the plasmon lies under 5 eV.", "At 633 nm, by axis, ε is −6.0 + 10i along a, 9.2 + 14i along b and 6.7 + 13i along c. Depending on the polarisation, it reflects 58% along a, 42% along b and 41% along c, a contrast of 17 points.", "Between 0.5 and 5 eV, a small sphere of it in water absorbs with its most prominent peak at 2.08 eV, where its cross-section for each volume is 15 μm² per μm³ and ε is −3.2 + 8.9i for the polarisation that absorbs most. By 5 eV that cross-section has risen further, to 57. The sphere's plasmon needs ε₁ near −3.5 and a small ε₂.", "From 0.80 eV to 2.25 eV, ε₁ is negative for one polarisation and positive for another, and that is the widest of several such stretches. But to count as hyperbolic it has to be larger in size than ε₂ in both, and no such range is 0.05 eV wide. Within that stretch it comes nearest at 1.20 eV, where ε is −24 + 26i along a, 12 + 16i along b and 0.68 + 14i along c."]}, "run_times": {"this_property": ["r²SCAN single point with independent-particle optics (5 atoms, 768 k-points, 384-point k-mesh for the optics, 83 bands, k·p interpolation between the k-points): 60 s on 4 vCPUs (AMD EPYC)."]}}